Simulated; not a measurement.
{"formula": "AgAuO2", "space_group": "P2_1/c", "property": "point defect", "of": {"defect": "interstitial O"}, "method": {"name": "r²SCAN supercell at one k-point, searched from several starting structures in PBEsol, corrected for its size, and set against HSE06's band edges", "program": "VASP 6.6.1, with our DFT code for the band edges and the permittivity, and pydefect 0.10.1 for the correction"}, "notes": ["Charges from 0 to −2 were calculated, in a supercell of 64 atoms whose images lie 10.3 Å apart. There, at one mean-value k-point, away from Γ, VASP relaxed eleven defect structures with PBEsol, and then, with r²SCAN, the best at each charge that the defect held. A relaxation stops, often at its first step in the second functional, once it is predicted to gain under 4 meV more in the first or 8 meV in the second, and that gain is counted. One that runs out of steps may have up to 50 meV left. The size correction (after Kumagai and Oba) uses a static permittivity of 8.6 to 17.8 by axis.", "Only its likeliest places were calculated, so a lower one may have been missed. Only the nearest neighbours are listed, so longer bonds may be left out.", "The remaining notes are on the crystal's structure and ground state.", "r²SCAN puts Cu's and Ag's filled d levels too high, so such a compound's gap is typically 0.8 to 1.5 eV too narrow, and can close."], "caution": "The crystal's structure or ground state is in some doubt; see the notes after the results.", "values": {"host_band_gap_eV": 1.81, "stable_charges": [0], "further_charges_may_be_stable": true, "transition_levels": [], "formation_energy_with_fermi_level_at_valence_band_top_eV": {"0": 1.79, "-1": 3.63, "-2": 5.84}, "formation_energy_with_fermi_level_in_mid_gap_eV": 1.79, "growth_for_these_energies": {"chemical_potentials_from_elements_at_0_K_eV": {"O": -0.37}, "in_equilibrium_with": ["solid AgAu (structure by analogy)"]}}, "structure": {"cell": {"a": 5.663, "b": 3.852, "c": 5.478, "beta": 104.6}, "sites": [["Ag", "2a", 0, 0, 0], ["Au", "2d", 0.5, 0, 0.5], ["O", "4e", 0.3021, 0.2062, 0.7202]], "relaxed_in": "r²SCAN", "starting_structure": "a calculated one from the Materials Project"}, "ground_state": {"method": "r²SCAN", "program": "our DFT code", "energy_above_hull_meV_per_atom": 0, "magnetic_order": "none"}, "notes_on_the_results": {"notes": ["Aligned by the mean electrostatic potential, HSE06's valence-band top lies 0.76 eV below r²SCAN's, and its conduction-band bottom 0.30 eV above r²SCAN's, whose gap is 0.76 eV with the supercell's settings. These values leave out spin–orbit coupling, which widens the ground state's gap by 0.03 eV. Unless it is said below, a deep level stays put while those edges move, so its depth changes by that edge's shift.", "The defect is neutral at every Fermi level, with no level in the gap. No negative state was found to be stable in the gap (though the crossing (0/−1) lies only 0.02 eV inside the conduction band).", "At a charge of 0, it has 1 O at 1.43 Å, and one Ag atom has moved 0.9 Å off its site.", "At a charge of −2 it or the atoms near it can rearrange, but the best such structure that was found misses being stable by 0.42 eV where it comes nearest: it has 3 Ag at 2.06 to 2.25 Å and 1 O at 2.33 Å, and 2 Ag atoms have moved 0.6 to 0.7 Å off their sites.", "By these energies the crystal can't form from O₂ at 1000 K and 1 bar (−1.10 eV for O), so the growth that needs the least of that gas is taken, whether or not it is the best. From its element at 0 K, whatever else that would form, it costs 0.37 eV less.", "No run was made at a positive charge, since the search stops where PBEsol shows no level of the defect's own for more holes, so such a state isn't ruled out.", "The remaining notes are on the crystal's structure and ground state.", "Only estimates put some other structures of this formula higher, so one may still be lower. They rest partly on a stored DFT result in VASP's r²SCAN, shifted by a fit to the scale of our DFT code's r²SCAN, and partly on a structure that a learned potential relaxed, and DFT didn't."], "on_the_method": {"known_error": "This sort of defect wasn't checked systematically, but donors' levels deeper than 0.1 eV were 0.4 eV from measured ones on average, and anion vacancies' 0.6 eV; formation energies were 0.5 eV off for Schottky and Frenkel pairs, nearly all in halides, and a like calculation of neutral oxygen vacancies was 0.8 eV off."}}, "run_times": {"this_property": ["Our DFT code, r²SCAN single point (8 atoms, 90 k-points): 6 s on 4 vCPUs (AMD EPYC).", "Our DFT code, HSE06 single point with band energies (8 atoms, 147 k-points, bands at 3 k-points): 68 s on 16 vCPUs (AMD EPYC).", "Our DFT code, r²SCAN single point with band energies (8 atoms, 160 k-points, bands at 4 k-points): 8 s on 4 vCPUs (AMD EPYC).", "Our DFT code, r²SCAN DFPT Γ-point phonons, permittivity and Born charges with their ground state (8 atoms, 210 k-points, further k-points of its own for the field's response): 49 s on 16 vCPUs (AMD EPYC).", "pydefect, finite-size charge corrections, 7 runs: 2 to 3 s each on 4 vCPUs (AMD EPYC), summing to 17 s.", "Its runs, timed or not, include those on the perfect crystal, and any on an element, but not those behind its hull of competing phases."]}}